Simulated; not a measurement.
{"formula": "Cs2TlBiO4", "space_group": "I-4", "property": "band gap", "method": {"name": "HSE06, without phonons or spin–orbit coupling, but for the values that name the coupling", "program": "dft", "known_error": "In our tests on 56 compounds of Tl, Pb or Bi, HSE06 without spin–orbit coupling missed the measured gap by 0.5 eV on average, and was usually too wide."}, "notes": ["The change that spin–orbit coupling makes to the gap is from HSE06 made self-consistent with it.", "In our tests on 16 gaps under 4 eV, HSE06 with the coupling was 0.2 eV narrower than measured on average, and it can be 1 eV narrower in an ionic crystal.", "Coordinates of k are in the reciprocal axes of the conventional cell."], "values": {"band_gap_eV": 1.71, "gap_type": "indirect", "valence_top_at": "zone-boundary point k = (0, 0, 1)", "conduction_bottom_at": "zone-boundary point k = (0.5, 0.5, 0.5)", "least_direct_gap_eV": 2.17, "least_direct_gap_at": "zone-boundary point k = (0.5, 0.5, 0.5)", "band_gap_with_spin_orbit_eV": 1.42, "least_direct_gap_with_spin_orbit_eV": 1.84}, "structure": {"cell": {"a": 6.587, "c": 8.702}, "sites": [["Cs", "2a", 0, 0, 0], ["Cs", "2c", 0, 0.5, 0.25], ["Tl", "2b", 0, 0, 0.5], ["Bi", "2d", 0, 0.5, 0.75], ["O", "8g", 0.1434, 0.249, 0.6231]], "relaxed_in": "r²SCAN", "starting_structure": "a calculated one from the Alexandria database"}, "ground_state": {"method": "r²SCAN", "program": "dft", "energy_above_hull_meV_per_atom": 74, "band_gap_eV": 1.09, "band_gap_with_spin_orbit_eV": 0.87, "magnetic_order": "none"}, "run_times": {"this_property": ["HSE06 single point with band energies, 2 runs (8 atoms): 12 s (3×3×3 k-mesh, bands at 3 k-points) and 22 s (75 k-points, bands at 5 k-points) on 16 vCPUs (Intel Xeon).", "HSE06+SOC single point with band energies (8 atoms, 3×3×3 k-mesh, bands at 3 k-points): 80 s on 16 vCPUs (Intel Xeon).", "Together these used 30 vCPU-minutes."]}}